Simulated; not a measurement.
{"formula": "Mg3ScS4", "space_group": "I4/mmm", "property": "band gap", "method": {"name": "HSE06, without phonons or spin–orbit coupling", "program": "dft", "known_error": "In our tests HSE06 left no gap in two magnets that are measured to have one of about 1 eV or more."}, "notes": ["The calculation keeps the crystal's symmetry, so it could miss a gap that needs orbitals or charges to order, or atoms to pair."], "caution": "The crystal's structure or ground state is in some doubt; see the notes after the results.", "structure": {"cell": {"a": 5.202, "c": 10.502}, "sites": [["Mg", "2a", 0, 0, 0], ["Mg", "4d", 0, 0.5, 0.25], ["Sc", "2b", 0, 0, 0.5], ["S", "4c", 0, 0.5, 0], ["S", "4e", 0, 0, 0.2455]], "relaxed_in": "r²SCAN", "starting_structure": "a calculated one from the Alexandria database"}, "values": {"band_gap_eV": 0.0, "sizes_of_the_largest_moments_within_atomic_spheres_μB": {"Sc": 0.38}}, "ground_state": {"method": "r²SCAN", "program": "dft", "energy_above_hull_meV_per_atom": 91, "band_gap_eV": 0.0, "magnetic_order": "antiferromagnetic"}, "notes_on_the_results": {"notes": ["The remaining notes are on the crystal's structure and ground state.", "Only some starts reach its moments, and DFT often gives such a metal moments that the real one lacks, so this one's may not be real."]}, "run_times": {"this_property": ["HSE06 single point with band energies (16 atoms, 75 k-points, bands at 4 k-points, spin-polarised): 62 s on 16 vCPUs (Intel Xeon)."]}}